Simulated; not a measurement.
{"formula": "La2WO6", "space_group": "P2_12_12_1", "property": "doping limits", "method": {"name": "r²SCAN supercells of the charged native defects, at one k-point, corrected for their size, and set against HSE06's band edges", "program": "VASP 6.6.1, with our DFT code for the band edges and the permittivity, and pydefect 0.10.1 for the correction", "known_error": "Where two crystals' limits differed by 0.75 eV or more, the one with the lower value had reached the higher measured carrier density in 26 of 26 p-type pairs, mostly against three oxides, and 36 of 47 n-type ones, and in wide gaps the limits can be too hopeful by 0.7 eV or more."}, "notes": ["A limit is the Fermi level at which the first of these native defects costs nothing, and says nothing of whether a dopant dissolves or is shallow.", "The remaining notes are on the crystal's structure and ground state.", "In a wide-gap oxide of Ti, V, Nb, Ta, Mo or W, the gap in r²SCAN is typically 0 to 15% below the measured edge of absorption, by our tests."], "caution": "The crystal's structure or ground state is in some doubt; see the notes after the results.", "structure": {"cell": {"a": 7.517, "b": 10.39, "c": 12.809}, "sites": [["La", "4a", 0.02, 0.2229, 0.4131], ["La", "4a", 0.0676, 0.0844, 0.9154], ["La", "4a", 0.2367, 0.0476, 0.1739], ["La", "4a", 0.2387, 0.5544, 0.3657], ["W", "4a", 0.0353, 0.3778, 0.1308], ["W", "4a", 0.051, 0.7287, 0.819], ["O", "4a", 0.0011, 0.2928, 0.8162], ["O", "4a", 0.0227, 0.5576, 0.7701], ["O", "4a", 0.0256, 0.2033, 0.081], ["O", "4a", 0.0286, 0.9433, 0.0704], ["O", "4a", 0.0496, 0.5451, 0.2069], ["O", "4a", 0.0986, 0.9474, 0.4814], ["O", "4a", 0.1514, 0.2485, 0.6107], ["O", "4a", 0.1746, 0.6571, 0.9351], ["O", "4a", 0.1747, 0.3042, 0.2485], ["O", "4a", 0.1768, 0.8821, 0.8505], ["O", "4a", 0.1788, 0.8518, 0.2943], ["O", "4a", 0.2509, 0.5897, 0.5556]], "relaxed_in": "r²SCAN", "starting_structure": "a calculated one from the Materials Project"}, "values": {"host_band_gap_eV": 4.75, "p_type_limit_above_valence_band_eV": null, "n_type_limit_below_conduction_band_eV": null, "growth_for_these_limits": "the best for each doping"}, "ground_state": {"method": "r²SCAN", "program": "our DFT code", "energy_above_hull_meV_per_atom": 7, "magnetic_order": "none"}, "notes_on_the_results": {"notes": ["The limits are from vacancies of La, W and O; the vacancy of a whole WO₆ ion; interstitial La, W and O; the antisites O on La, O on W, La on O, W on O, W on La and La on W. Of the sites of La and O, only three each were calculated. Net charges are in brackets, with any spin. With its electrons paired, each is taken at its usual charges, or, if it has none, at growing charges of both signs, up to one that is too great for it, and beyond 4 only as far as its ions' full charges lead. Unpaired electrons are tried where one of those states has a level for them. A listed state needn't be the defect's stable one anywhere in the gap, and at a high charge may include carriers that the host traps beside it. No molecular ion was calculated as an interstitial. The supercell has 144 atoms, and its images lie 12.8 Å apart. There, at one mean-value k-point, away from Γ, VASP relaxed 160 defect structures with PBEsol, and then, with r²SCAN, each defect's best at each charge that it held. A relaxation stops, often at its first step in the second functional, once it is predicted to gain under 4 meV more in the first or 8 meV in the second, and that gain is counted. One that runs out of steps may have up to 50 meV left. The size correction (after Kumagai and Oba) uses a static permittivity of 28 to 48 by axis.", "Aligned by the mean electrostatic potential, HSE06's valence-band top lies 0.69 eV below r²SCAN's, and its conduction-band bottom 0.43 eV above r²SCAN's, whose gap is 3.63 eV with the supercell's settings. These values leave out spin–orbit coupling, which narrows the ground state's gap by 0.09 eV. HSE06 can make a gap this wide too narrow, and both limits too hopeful. In our tests the limits were up to 0.7 eV too hopeful in main-group oxides and nitrides, and the gaps fell shortest in salts, while those of titanates and a tantalate were about right. The chemical potentials are bounded by the crystal's competing phases, calculated in our DFT code with r²SCAN at 0 K, and by O₂ at 1000 K and 1 bar, with free energies from CODATA and the NIST-JANAF tables. Any lower form of its own formula is ignored.", "p-type limit: not settled, since the atoms didn't settle around one form of La on O (5+), which might pin first. The structures that did settle put it at 1.75 eV or more, counted from the valence-band top into the gap. With the Fermi level at that value, the O vacancy (2+) costs nothing. This is with chemical potentials, counted from the elements at 0 K, of −7.64 eV for La, −7.52 eV for W and −1.10 eV for O, in equilibrium with O₂ gas at 1000 K and 1 bar and solid La₆WO₁₂ from the Materials Project.", "In that growth, with the Fermi level at the valence-band top, the formation energies, in the order in which the donors would pin it, are −3.49 eV for the O vacancy (2+), −8.06 eV for the WO₆ vacancy (6+), −10.20 eV for W on O (8+), −7.61 eV for interstitial W (6+), −3.47 eV for interstitial La (3+), −7.29 eV for W on O (7+, spin 1/2), −3.08 eV for W on La (3+), −4.88 eV for interstitial W (5+, spin 1/2), −4.77 eV for La on O (5+), −4.71 eV for the WO₆ vacancy (5+, spin 1/2), −4.21 eV for W on O (6+), −1.76 eV for La on O (4+, spin 1/2), −1.07 eV for W on O (5+, spin 1/2), 0.02 eV for interstitial La (2+, spin 1/2), 0.48 eV for W on La (2+, spin 1/2), 0.39 eV for the O vacancy (+, spin 1/2), 2.24 eV for O on W (5+, spin 1/2), 1.94 eV for W on O (4+), 2.98 eV for O on W (4+), 2.36 eV for La on O (3+), 3.24 eV for O on La (3+), 3.66 eV for O on W (3+, spin 1/2), 4.82 eV for W on O (3+, spin 1/2), 3.67 eV for O on La (2+, spin 1/2), 5.00 eV for O on W (2+), 6.09 eV for La on O (2+, spin 3/2), 8.32 eV for W on O (2+, spin 1), 4.23 eV for O on La (+, spin 1), 6.26 eV for O on W (+, spin 1/2), 10.94 eV for La on O (+, spin 1) and 12.13 eV for W on O (+, spin 1/2). For a lower form of O on W (2+) and a lower form of O on W (4+) there is only a rough estimate from PBEsol, by which each would pin the Fermi level later. Around the O vacancy (2+), its 2 nearest W (at first 1.99 to 2.28 Å away) move by 0.1 to 0.3 Å outwards.", "n-type limit: not settled, since the whole cell rearranged around O on W (8−), which might pin first. The structures that did settle put it at 0.49 eV or more, counted from the conduction-band bottom into the gap. With the Fermi level at that value, the La vacancy (3−) costs nothing. This is with chemical potentials, counted from the elements at 0 K, of −3.88 eV for La, 0.00 eV for W and −3.61 eV for O, in equilibrium with elemental W and solid La₆WO₁₂ from the Materials Project.", "In that growth, with the Fermi level at the conduction-band bottom, the formation energies, in the order in which the acceptors would pin it, are −1.47 eV for the La vacancy (3−), −1.33 eV for La on W (3−), −2.13 eV for the W vacancy (6−), −1.27 eV for O on La (5−), −0.39 eV for interstitial O (2−), 0.37 eV for the W vacancy (5−, spin 1/2), 1.76 eV for O on W (6−), 1.52 eV for O on La (4−, spin 1/2), 1.65 eV for La on W (2−, spin 1/2), 4.18 eV for O on W (5−, spin 1/2), 2.99 eV for O on La (3−), 6.42 eV for O on W (4−), 2.32 eV for interstitial O (−, spin 1/2), 5.27 eV for W on O (2−), 5.44 eV for O on La (2−, spin 1/2), 8.52 eV for O on W (3−, spin 1/2), 11.64 eV for O on W (2−), 7.45 eV for La on O (−), 8.76 eV for O on La (−) and 15.01 eV for O on W (−, spin 1/2). Around the La vacancy (3−), its 8 nearest O (at first 2.32 to 2.76 Å away) move by up to 0.5 Å outwards and 0.1 Å inwards.", "La on O (3−), La on O (2−), W on O (4−), W on O (−) and W on O (3−) are left out, since each doesn't hold that charge here, and gives electrons to the conduction band or to distant atoms. Whether a defect holds a charge was tested only in PBEsol or r²SCAN, so a state that is left out might be held with the Fermi level between r²SCAN's band edge and HSE06's. One of the runs for O on La (5−) gave no usable energy, so a cheaper form may have been missed. A hole or an electron in a wide orbital that is made of a band's own states is taken to move with that band's edge from r²SCAN to HSE06. The formation energies above include that change, which is 0.86 eV for La on O (+, spin 1).", "The remaining notes are on the crystal's structure and ground state.", "The crystal lies 7 meV per atom above another structure of this formula, one from the Materials Project in space group P2_12_12_1 too but with its atoms arranged differently."]}, "run_times": {"this_property": ["Our DFT code, r²SCAN single point (72 atoms, 12 k-points): 78 s on 4 vCPUs (Intel Xeon Platinum 8259CL).", "Our DFT code, HSE06 single point with band energies (72 atoms, 4 k-points, bands at 5 k-points): 13 min on 32 vCPUs (AMD EPYC).", "Our DFT code, r²SCAN single point with band energies (72 atoms, 24 k-points, bands at 4 k-points): 2.6 min on 4 vCPUs (Intel Xeon 6975P-C).", "Our DFT code, r²SCAN DFPT Γ-point phonons, permittivity and Born charges with their ground state (72 atoms, 12 k-points, further k-points of its own for the field's response): 10 min on 16 vCPUs (AMD EPYC).", "pydefect, finite-size charge corrections, 215 runs: 2 to 4 s each on 4 vCPUs, summing to 10 min.", "Its runs, timed or not, include those on the perfect crystal, and any on an element, but not those behind its hull of competing phases."]}}